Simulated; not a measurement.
{"formula": "C15H11NO2", "space_group": "P2_1", "property": "band gap", "method": {"name": "HSE06, without phonons or spin–orbit coupling, but for the values that name the coupling", "program": "dft", "known_error": ""}, "notes": ["HSE06's band edges were sought on its k-mesh, at points where the ground state's bands lie at or near their edges, and where its own levels pointed to a narrower gap. So a place that symmetry doesn't fix is usually taken from those bands, and is only rough.", "Coordinates of k are in the reciprocal axes of the conventional cell."], "structure": {"cell": {"a": 6.464, "b": 4.823, "c": 17.739, "beta": 97.37}, "sites": [["C", "2a", 0.033, 0.0023, 0.0896], ["C", "2a", 0.0404, 0.678, 0.3814], ["C", "2a", 0.0683, 0.1366, 0.8336], ["C", "2a", 0.0842, 0.821, 0.1507], ["C", "2a", 0.0921, 0.8803, 0.4363], ["C", "2a", 0.1292, 0.3703, 0.2758], ["C", "2a", 0.1617, 0.5, 0.9547], ["C", "2a", 0.185, 0.5945, 0.334], ["C", "2a", 0.2408, 0.7914, 0.7797], ["C", "2a", 0.2656, 0.1339, 0.8777], ["C", "2a", 0.2892, 1.002, 0.4444], ["C", "2a", 0.314, 0.3142, 0.9382], ["C", "2a", 0.3811, 0.7189, 0.3419], ["C", "2a", 0.3881, 0.9206, 0.8469], ["C", "2a", 0.4333, 0.9224, 0.3966], ["H", "2a", -0.0213, 0.9443, 0.4729], ["H", "2a", 0.1136, 0.0838, 0.6248], ["H", "2a", 0.0938, 0.177, 0.3036], ["H", "2a", 0.1492, 0.1503, 0.0768], ["H", "2a", 0.1916, 0.6409, 1.0023], ["H", "2a", 0.2368, 0.8295, 0.1838], ["H", "2a", 0.2581, 0.331, 0.243], ["H", "2a", 0.3297, 0.1612, 0.4868], ["H", "2a", 0.4666, 0.3084, 0.9717], ["H", "2a", 0.415, 0.5216, 0.5992], ["H", "2a", 0.4936, 0.6599, 0.3043], ["O", "2a", 0.2823, 0.6023, 0.7392], ["O", "2a", 0.4332, 0.3469, 0.1346], ["N", "2a", 0.0569, 0.9349, 0.7764]], "relaxed_in": "r²SCAN+rVV10", "starting_structure": "a measured one from the Crystallography Open Database"}, "values": {"band_gap_eV": 2.74, "gap_type": "indirect", "valence_top_at": "near k = (0.47, 0.33, 0.33)", "conduction_bottom_at": "zone-boundary point k = (0.5, 0, 0)", "least_direct_gap_eV": 2.83, "least_direct_gap_at": "zone-boundary point k = (0.5, 0, −0.5)", "band_gap_with_spin_orbit_eV": 2.74}, "ground_state": {"method": "r²SCAN+rVV10", "program": "dft", "energy_above_hull_meV_per_atom": 210, "band_gap_eV": 1.94, "magnetic_order": "none"}, "notes_on_the_results": {"notes": ["Spin–orbit coupling doesn't change the gap in r²SCAN on this structure, and so is taken not to change HSE06's.", "The remaining notes are on the crystal's structure and ground state.", "Its volume ends 5% smaller than in the measured structure from which it began. The calculation leaves out thermal and zero-point expansion."]}, "run_times": {"this_property": ["HSE06 single point with band energies (58 atoms, 18 k-points, bands at 7 k-points): 40 s on 16 vCPUs (AMD EPYC).", "r²SCAN single point, 2 runs (58 atoms): 12 s (18 k-points) and 21 s (80 k-points) on 16 vCPUs.", "r²SCAN single point with band energies, 3 runs (58 atoms, 18 k-points): from 22 s (bands at 51 k-points) to 34 s (bands at 11 k-points) on 16 vCPUs (Intel Xeon), summing to 90 s.", "r²SCAN+SOC single point with band energies (58 atoms, 18 k-points, with a search for the band edges over many further k-points): 98 s on 16 vCPUs (AMD EPYC).", "Together these used 70 vCPU-minutes.", "Of these, the runs added for a study of the band edges with spin–orbit coupling (methods run: r²SCAN, r²SCAN+SOC) used 59 vCPU-minutes.", "A calculation may also rest on runs that weren't added for it."]}}